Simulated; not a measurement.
{"formula": "Hf3ZrZn8", "space_group": "P3m1", "property": "plasma frequency and Fermi velocity", "method": {"name": "r²SCAN", "program": "The DFT code and BoltzTraP2 26.3.1", "known_error": "In our tests on 28 metals, its plasma frequencies missed the measured ones by 13% in the median and were mostly too high, most of all in the magnets Fe and FeSn, at 1.7 and 2.6 times the measured."}, "notes": ["BoltzTraP2 interpolated the bands from 357 irreducible k-points. The sums over the Fermi surface are at 300 K, without spin–orbit coupling. The plasma frequency is Drude's, unscreened. All electrons are taken to have one mean free path λ, which isn't calculated. Correlations that make electrons heavier are left out.", "These are the figures of the magnetic order that is given, and can change much with that order.", "The remaining notes are on the crystal's structure and ground state.", "r²SCAN can give a metal moments that are too large, or that the real one lacks, and can choose the wrong order."], "structure": {"cell": {"a": 5.192, "c": 8.344}, "sites": [["Hf", "1a", 0, 0, 0], ["Hf", "1a", 0, 0, 0.3679], ["Hf", "1b", "1/3", "2/3", 0.4997], ["Zr", "1b", "1/3", "2/3", 0.8689], ["Zn", "1c", "2/3", "1/3", 0.4337], ["Zn", "1c", "2/3", "1/3", 0.9341], ["Zn", "3d", 0.4954, 0.5046, 0.1851], ["Zn", "3d", 0.8382, 0.1618, 0.6829]], "relaxed_in": "r²SCAN", "starting_structure": "a calculated one from the Alexandria database"}, "values": {"plasma_frequency_eV": 3.15, "rms_fermi_velocity_1e5_m_per_s": 3.92, "resistivity_times_mean_free_path_1e-16_ohm_m2": 21.3, "lowest_plasma_frequency_eV": 2.98, "highest_plasma_frequency_eV": 3.24, "resistivity_times_mean_free_path_along_best_axis_1e-16_ohm_m2": 20.8, "resistivity_times_mean_free_path_along_worst_axis_1e-16_ohm_m2": 22.4, "spin_polarisation_of_current_percent": -5}, "ground_state": {"method": "r²SCAN", "program": "dft", "energy_above_hull_meV_per_atom": 7, "magnetic_order": "ferromagnetic"}, "notes_on_the_results": {"notes": ["The plasma frequency is 3.24 eV in the ab plane and 2.98 along c, with a root mean square of 3.15.", "The resistivity times λ is 20.8 × 10⁻¹⁶ Ω m² in the ab plane and 22.4 along c, with a harmonic mean of 21.3.", "The mean plasma frequency is 2.18 eV for the majority spin and 2.28 eV for the minority spin, which add in squares. In these sums the two spins have 0.14 and 0.26 states per eV and atom, with root-mean-square velocities of 4.63 and 3.49 × 10⁵ m/s. With one relaxation time, the current's spin polarisation is 5%, in favour of the minority spin."]}, "run_times": {"this_property": ["r²SCAN single point with band energies, 5 runs (12 atoms, 576 k-points, spin-polarised): from 33 s (bands at 54 k-points) to 74 s (bands at 357 k-points) on 16 vCPUs (AMD EPYC), summing to 4.7 min.", "BoltzTraP2, band interpolation and Boltzmann transport, 3 runs (12 atoms, 18 bands): from 6 s (54 irreducible k-points) to 8 s (357 irreducible k-points) on 4 vCPUs (Intel Xeon), summing to 21 s.", "Together these used 77 vCPU-minutes."]}}